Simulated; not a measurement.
{"formula": "SrCd2Sb2", "space_group": "P-3m1", "property": "relaxed structure and ground state", "method": {"name": "r²SCAN", "program": "VASP 6.6.1", "in_general": "The crystal is relaxed with density functional theory in VASP, a plane-wave PAW code, using r²SCAN, a meta-GGA functional, with spin. DFT starts from a learned potential's guess (PET-MAD or PET-OMat) where that lies near the starting structure, and from the starting structure too where the guess goes far. A few collinear magnetic orders are tried wherever a moment survives, and the relaxation keeps the starting symmetry unless such an order lowers it. All this is at 0 K, for perfectly ordered crystals, without zero-point energy, spin–orbit coupling, a Hubbard U or long-range dispersion forces. VASP gives the energies, forces and stresses, and our own optimiser moves the atoms and the cell, with the stress corrected for the finite cutoff."}, "structure": {"cell": {"a": 4.749, "c": 7.88}, "sites": [["Sr", "1a", 0, 0, 0], ["Cd", "2d", "1/3", "2/3", 0.3694], ["Sb", "2d", "1/3", "2/3", 0.7491]], "relaxed_in": "r²SCAN", "starting_structure": "a measured one from the Crystallography Open Database", "before_relaxation": {"space_group": "P-3m1", "cell": {"a": 4.709, "c": 7.822}, "sites": [["Sr", "1a", 0, 0, 0], ["Cd", "2d", "1/3", "2/3", 0.3692], ["Sb", "2d", "1/3", "2/3", 0.7492]]}}, "values": {"volume_Å3_per_atom": 30.78, "density_g_per_cm3": 6.0, "formation_energy_eV_per_atom": -0.653, "cohesive_energy_eV_per_atom": 2.45, "band_gap_eV": 0.35, "least_direct_gap_eV": 0.4, "magnetic_order": "none"}, "measured": ["Measured at an unlisted temperature: a = 4.709 Å and c = 7.822 Å (Zeitschrift für Naturforschung B 33, 382, 1978; COD 7221362). The relaxed volume is 2.5% larger. In the measured cell, the relaxed fractional coordinates put every atom within 0.01 Å of its measured place."], "notes_on_the_results": {"notes": ["Relaxed SrCd₂Sb₂: space group P-3m1, 5 atoms in the primitive cell, 30.78 Å³ per atom, 6.00 g/cm³", "Neighbours: Sr has 6 Sb at 3.38 Å [octahedron]. Cd has 4 Sb (3 at 2.90 and 1 at 2.99 Å) and 3 Cd at 3.43 Å. Sb has 4 Cd (3 at 2.90 and 1 at 2.99 Å) and 3 Sr at 3.38 Å. The shortest Sr–Cd distance is 4.00 Å.", "Formation energy: −0.653 eV per atom, from fcc Sr (space group Fm-3m, ferromagnetic in r²SCAN, unlike the real metal; the moments lower it by about 8 meV per atom), hcp Cd (space group P6_3/mmc) and rhombohedral Sb (space group R-3m).", "Magnetism: no moments survive from a start with parallel spins.", "Band gap (r²SCAN): 0.35 eV, indirect, from Γ to a point near k = (0, 0, 0.17). At their nearest, the two edges' k-points lie 0.14 Å⁻¹ apart. The least direct gap is 0.40 eV, at a point near k = (0, 0, 0.06). Here k is in the reciprocal axes of the conventional cell."]}, "run_times": {"this_calculation": ["VASP, r²SCAN single point, 3 runs (5 atoms): from 55 s (36 k-points, spin-polarised, light settings) to 2.2 min (192 k-points) on 4 vCPUs (AMD EPYC), summing to 5.3 min.", "The learned potential PET-OMat, finite-difference Hessian to precondition DFT's relaxation (5 atoms): 9 s on 4 vCPUs (AMD EPYC).", "VASP, r²SCAN relaxation (5 atoms, 75 k-points, 3 steps): 2.6 min on 4 vCPUs (AMD EPYC).", "VASP, r²SCAN single point with band energies (5 atoms, 196 k-points, bands at 165 k-points): 11 min on 4 vCPUs (AMD EPYC).", "Together these used 78 vCPU-minutes."]}}